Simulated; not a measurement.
{"step": "cyclo[C(CH3)CH(O)CHCHCH]* → (MeCp)* + O*", "abbreviations": {"MeCp": "methylcyclopentadienyl, C6H7"}, "face": "Ir(100)", "about": "Part of a network of reactions for the thermal atomic layer deposition of Ir on itself. The slab was cut from the crystal at rev-vdW-DF2's lattice (a = 3.859 Å), and is 7.7 Å thick, with its lowest 60% of atoms held. In rev-vdW-DF2 its surface energy is 22% above that of the lowest face that was tried, (111). In rev-vdW-DF2's tests of this slab with Cl, CO and an adatom, a finer k-mesh than the energies' moved an energy of adsorption by up to 0.009 eV (0.5%), a wider cell (where the site was the same) by 0.02 eV (0.9%), and more held layers by 0.06 eV (3.3%), where the percentages are of those energies' mean size. This face is as it was cut. A real clean Ir(100) takes on a denser, nearly hexagonal top layer, which many adsorbates undo, and which wasn't calculated.", "method": "Plane-wave PAW DFT in our DFT code. rev-vdW-DF2 made the structures and vibrations, from starts that learned potentials proposed, and r²SCAN+rVV10, optB88-vdW and RPBE are single points on those structures. optB88-vdW is close kin to rev-vdW-DF2, so their agreement shows little, and RPBE has no dispersion, so it binds large fragments too weakly. A star marks what is adsorbed. Each fragment is alone in its cell on a clean face, where a film that grows is crowded and rough. Energies are electronic, with no zero-point energy unless they say so. The slab is Ir80, with its lowest 48 atoms held, in a cell of 1.19 nm² by 25 Å, with a dipole correction. Its k-mesh is 2×2 shifted for structures and 3×3 shifted for energies, which are extrapolated from a Gaussian smearing of 0.2 eV. Each energy had a search for lower electronic states. rev-vdW-DF2's also tested for a magnet, and the other methods have spin only where it found one. Wavenumbers are with the slab held still, so by the reduced mass the stretch of a bond to one of its atoms is too low, by up to about half where that atom is much the lighter. Reactants and products are each at their lowest found, and apart, from runs that aren't among those timed here. Atoms count as bonded within 1.22 times the sum of their covalent radii plus 0.1 Å, and hollows of different stacking aren't told apart.", "search": "The learned potential PET-MAD began 18 scans and 40 guesses with the bonds half made, and refined the lowest, which it also tried at 24 other places. Another learned potential climbed from 32 copies of the lowest tops. DFT tried 2 of the lowest paths, and a lower one may exist. Moves between sites and conformers are taken to be faster than the step. One calculator jumped between all these structures, which is the likely cause of any warning on its trajectory's energy.", "known_errors": ["Against 15 barriers of small molecules on Ru, Rh, Ir and NiAl, derived from measurements (three are those of functionals that match molecular beams, one of them RPBE), the mean absolute error was 0.41 eV (46% of the mean size) in rev-vdW-DF2, 0.50 (55%) in r²SCAN+rVV10, 0.35 (39%) in optB88-vdW and 0.16 (18%) in RPBE. On average rev-vdW-DF2 put the 7 from the gas 0.56 eV (77%) too low, the 5 splittings on the surface 0.29 eV (31%) too low and the 3 recombinations 0.28 eV (22%) too high. In rev-vdW-DF2, 29 differences between them of over 0.2 eV (0.87 on average) were 58% off, and 86% had the right sign. So rev-vdW-DF2 missed our pass mark (0.2 eV and 25%, with differences under 50% off and 85% right in sign). RPBE met it. Trends between faces are barely tested. No measured case had a halogen, a precursor or a large ligand, or was on Mo or a silicide.", "A random 162 steps were searched again on PET-MAD alone, about three times as hard and from another seed. In rev-vdW-DF2 its top was over 0.1 eV lower (about 14% of a typical barrier) in 24, and that much higher in 11. Only 10 of the lower ones were converged saddles that lead to the products, and those were at most 0.5 eV lower.", "As a test of the program alone, VASP made r²SCAN+rVV10 single points on the same structures for 1099 steps of smaller fragments without spin. Its barriers differed from our DFT code's by a mean 0.004 eV (0.6% of their mean size), and by at most 0.03."], "outcome": "The top is a saddle that was converged on DFT's forces, with a negative curvature along its mode. DFT relaxations from its two sides gave the structures before and after it. Those could stop at 0.05 eV/Å, so either may be a shelf and no true minimum.", "top_above_the_reactants_eV": {"rev-vdW-DF2": 0.62, "r²SCAN+rVV10": 0.77, "optB88-vdW": 0.62, "RPBE": 0.67, "range": "0.15 eV, 22% of their mean size (0.15 eV without RPBE)"}, "reaction_energy_eV": {"rev-vdW-DF2": -0.75, "r²SCAN+rVV10": -0.74, "optB88-vdW": -0.75, "RPBE": -0.81, "range": "0.07 eV, 9% of their mean size (0.01 eV without RPBE)", "signs": "agree"}, "rates": {"about": "By transition-state theory, at kT/h over the highest in free energy of the top and the two sides, with no tunnelling, diffusion or count of equivalent paths. Where two fragments meet, a constant is per site, and is to be multiplied by both coverages. The adsorbate's atoms vibrate harmonically on a rigid slab, with imaginary modes and those under 50 cm⁻¹ raised to that, which understates the entropy of what is loosely bound.", "°C": [200, 300, 400], "forward": {"rev-vdW-DF2_zero_point_change_to_the_top_eV": -0.1, "rev-vdW-DF2_prefactor_over_the_top_at_300_°C_per_s": "1.0e+13", "log10_rate_constant_per_s": {"rev-vdW-DF2": [7.4, 8.4, 9.1], "r²SCAN+rVV10": [5.8, 7.1, 8.1], "optB88-vdW": [7.4, 8.4, 9.2], "RPBE": [6.8, 8.0, 8.8], "range": [1.6, 1.3, 1.1], "range_without_RPBE": [1.6, 1.3, 1.1]}}, "backward": {"rev-vdW-DF2_zero_point_change_to_the_top_eV": -0.03, "rev-vdW-DF2_prefactor_over_the_top_at_300_°C_per_s": "1.6e+12", "log10_rate_constant_per_s": {"rev-vdW-DF2": [-2.1, 0.4, 2.2], "r²SCAN+rVV10": [-3.5, -0.7, 1.2], "optB88-vdW": [-2.0, 0.5, 2.2], "RPBE": [-3.2, -0.5, 1.4], "range": [1.5, 1.2, 1.0], "range_without_RPBE": [1.5, 1.2, 1.0]}}}, "in_rev-vdW-DF2": {"apart": {"cyclo[C(CH3)CH(O)CHCHCH]*": "C to 1 Ir (×4); O to 2 Ir", "(MeCp)*": "C to 1 Ir (×5)", "O*": "O to 2 Ir"}, "along_the_path": {"before": {"eV_against_the_top_on_the_structures_mesh": -0.62, "parting_C12–O14_Å": 1.44, "bonded": "C to 1 Ir (×4); O to 2 Ir"}, "top": {"eV_against_the_top_on_the_structures_mesh": 0.0, "parting_C12–O14_Å": 1.92, "bonded": "C to 1 Ir (×4); O to 2 Ir"}, "after": {"eV_against_the_top_on_the_structures_mesh": -1.46, "parting_C12–O14_Å": 2.94, "bonded": "C to 1 Ir (×4); C to 2 Ir; O to 2 Ir"}}, "at_the_top": {"bonds_to_the_slab_Å": {"C5–Ir(s)": [2.12], "C6–Ir(s)": [2.22], "C8–Ir(s)": [2.21], "C10–Ir(s)": [2.1], "O14–Ir(s)": [2.04, 2.04]}, "own_bonds_Å": {"C1–C5": 1.51, "C5–C6": 1.52, "C6–C8": 1.5, "C8–C10": 1.52, "C5–C12": 1.49, "C10–C12": 1.48}, "bader_charge_e": -0.73, "bader_charges_e": {"C1": 0.02, "C5": -0.08, "C6": -0.11, "C8": -0.1, "C10": -0.1, "C12": 0.13, "O14": -0.77}, "work_function_eV": {"clean": 5.81, "with_it": 4.86}, "d_band_centre_of_the_bonded_atoms_when_clean_eV": -2.02, "largest_move_of_a_slab_atom_Å": 0.11, "wavenumbers_cm-1": "375i 117 145 158 219 230 313 360 368 398 418 462 565 609 629 701 758 822 851 890 907 939 976 1005 1020 1053 1096 1154 1179 1205 1260 1304 1349 1417 1422 2898 2957 2961 2976 3006 3011 3040", "structure_Å": "C1 0.00 0.00 2.93; H2 0.30 1.05 2.85; H3 0.85 -0.63 2.62; H4 -0.21 -0.22 3.99; C5 -1.23 -0.29 2.09; C6 -1.67 -1.74 1.96; H7 -1.17 -2.43 2.65; C8 -3.17 -1.76 1.96; H9 -3.65 -2.45 2.66; C10 -3.62 -0.31 2.05; H11 -4.56 -0.11 2.58; C12 -2.44 0.52 2.39; H13 -2.46 1.12 3.30; O14 -2.44 2.23 1.51; Ir(s) -1.01 -0.07 -0.01; Ir(s) -1.08 -2.73 0.07; Ir(s) -3.79 -2.73 0.07; Ir(s) -3.86 -0.07 -0.02; Ir(s) -3.84 2.66 0.10; Ir(s) -1.03 2.66 0.10"}}, "run_times": ["a search for a fragment's poses with the learned potential PET-MAD (94 atoms): 668 s on 16 vCPUs (AMD EPYC).", "a search for a step's saddles with the learned potential PET-MAD (94 atoms): 1,343 s on 16 vCPUs (AMD EPYC).", "rev-vdW-DF2 search for a saddle and its ends in our DFT code, with the learned potential PET-MAD choosing the steps (94 atoms): 2,232 s on 16 vCPUs (Intel Xeon).", "rev-vdW-DF2 relaxation of a slab in our DFT code (80 atoms): 58 s on 16 vCPUs (Intel Xeon).", "rev-vdW-DF2 single point on a slab in our DFT code, with a search for lower electronic states, 3 runs (80 to 94 atoms): 29 to 641 s each on 16 vCPUs (AMD EPYC).", "r²SCAN+rVV10 single point on a slab in our DFT code, with a search for lower electronic states, 2 runs (80 to 94 atoms): 193 to 253 s each on 16 vCPUs (AMD EPYC).", "optB88-vdW single point on a slab in our DFT code, with a search for lower electronic states, 2 runs (80 to 94 atoms): 49 to 88 s each on 16 vCPUs (AMD EPYC).", "RPBE single point on a slab in our DFT code, with a search for lower electronic states, 2 runs (80 to 94 atoms): 56 to 109 s each on 16 vCPUs (AMD EPYC).", "searches for saddles and their ends with a learned potential, and not DFT (94 atoms): 9 s on one shared H100.", "rev-vdW-DF2 force constants of an adsorbate by finite differences in our DFT code, 3 runs (94 atoms): 816 to 1,538 s each on 16 vCPUs (AMD EPYC, Intel Xeon)."]}